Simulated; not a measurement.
{"formula": "LaY2Au3", "space_group": "P4/mmm", "property": "Bader charges", "method": {"name": "r²SCAN, with Bader's analysis of the density", "program": "our DFT code", "known_error": "In our tests on over 100 crystals, our DFT code's and VASP's mean charges of an element differed by 0.01 e in the median, and by about 0.3 e at most, in perchlorates, where our DFT code's match a calculation with all the electrons."}, "notes": ["Sites are numbered by element in the order of the structure's list, and are given only where an element's atoms differ by 0.05 e or more.", "A Bader charge is not an oxidation state: in a salt it's usually smaller, and in an alloy it also counts how the atoms share the space.", "Our own script averages the atoms' charges, and gives any maximum of the density on a bond between two like atoms of a non-metal or metalloid to those atoms.", "Electrons between the atoms, as in an electride, count as an atom's unless the density has a maximum there.", "The values leave out spin–orbit coupling."], "values": {"mean_charges_e": {"La": 1.42, "Y": 1.74, "Au": -1.64}, "charges_of_unlike_sites_e": {"Au1": -1.7, "Au2": -1.6}, "mean_basin_volumes_Å3": {"La": 23.1, "Y": 15.5, "Au": 30.4}}, "structure": {"cell": {"a": 3.643, "c": 10.943}, "sites": [["La", "1a", 0, 0, 0], ["Y", "2g", 0, 0, 0.3393], ["Au", "1d", 0.5, 0.5, 0.5], ["Au", "2h", 0.5, 0.5, 0.1897]], "relaxed_in": "r²SCAN", "starting_structure": "a calculated one from the Alexandria database"}, "ground_state": {"method": "r²SCAN", "program": "our DFT code", "energy_above_hull_meV_per_atom": 52, "magnetic_order": "none"}, "run_times": {"this_property": ["Our DFT code, r²SCAN single point with Bader charges (6 atoms, 588 k-points): 16 s on 4 vCPUs (AMD EPYC)."]}}